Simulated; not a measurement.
{"formula": "FrSnSb", "space_group": "P6_3mc", "property": "Mössbauer parameters", "of": {"nucleus": "121Sb"}, "method": {"name": "r²SCAN+rVV10", "program": "dft", "known_error": "In our tests its isomer shifts missed 16 measured ones by 0.5 mm/s on average, and its quadrupole couplings missed 83 measured ones of various elements, three of them Sb's, by 10% in the median."}, "notes": ["The parameters are for atoms at rest. Velocities are for the γ ray of 37.13 keV. The coupling is eQVzz, for the ground level's tabulated quadrupole moment Q of −543 mb (Stone, IAEA, INDC(NDS)-0833, 2021).", "The isomer shift is against InSb, from the density at the nucleus by a straight line that is fitted to the measured shifts of 16 sites. In our tests that line put InSb itself at +0.47 mm/s, and not at zero. How well it ranks similar crystals hasn't been tested.", "Spin–orbit coupling is left out, which can move the gradients at and beside Sn and Sb. In our tests it moved some heavy elements' by next to nothing, and Bi's in Bi₂Se₃ by over half.", "The remaining notes are on the crystal's structure and ground state.", "Nearly all the compounds of Fr from which the hull is built are copies of like elements' compounds, so a missing competing phase is likelier than usual.", "The ground state's two gaps alone don't show whether spin–orbit coupling has inverted the bands.", "With spin–orbit coupling a gap in r²SCAN+rVV10 is usually too narrow, unless the bands are inverted, so it needn't be nearer the real one than the gap without."], "caution": "The crystal's structure or ground state is in some doubt; see the notes after the results.", "structure": {"cell": {"a": 4.473, "c": 14.483}, "sites": [["Fr", "2b", "1/3", "2/3", 0], ["Sn", "2a", 0, 0, 0.2091], ["Sb", "2b", "1/3", "2/3", 0.3042]], "relaxed_in": "r²SCAN+rVV10", "starting_structure": "a guess, made by putting other elements into another crystal's structure, with its cell estimated from like compounds, by learned potentials and a fit to DFT's volumes"}, "values": {"sites": {"Sb": {"isomer_shift_mm_per_s": -0.39, "quadrupole_coupling_mm_per_s": 6.31, "Vzz_1e21_V_per_m2": -14.4, "asymmetry": 0, "Vzz_axis": "along c"}}}, "ground_state": {"method": "r²SCAN+rVV10", "program": "dft", "energy_above_hull_meV_per_atom": 0, "magnetic_order": "none"}, "notes_on_the_results": {"notes": ["By Löwdin's projections, Sb's valence shell holds 1.68 s and 3.66 p electrons, of which the p orbital along the axis of Vzz holds 1.39 electrons, and the two across it 1.14 each on average. These counts move charge from anions to cations, so they compare only between sites with like neighbours, and to about 0.03 electron. In our tests such counts followed large changes of a gradient, but not always those of about 10%. In a few test crystals an s electron was worth about −19 mm/s of shift, and a p electron +1.", "The remaining notes are on the crystal's structure and ground state.", "In r²SCAN+rVV10, a gap as narrow as this crystal's is often half the real one, or less."]}, "run_times": {"this_property": ["r²SCAN+rVV10 single point with electric field gradients (6 atoms, 243 k-points): 32 s on 4 vCPUs (Intel Xeon).", "r²SCAN+rVV10 single point (6 atoms, 243 k-points): 39 s on 4 vCPUs (Intel Xeon).", "Together these used 4.7 vCPU-minutes."]}}